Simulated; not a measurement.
{"formula": "MgPt2Al", "space_group": "Fm-3m", "property": "relaxed structure and formation energy", "method": {"name": "r²SCAN", "program": "our DFT code", "known_error": "On alloys and other crystals with few anions or none in our tests, it missed measured formation enthalpies by 0.05 eV per atom and volumes by 1.5% on average. Its competing phases and elements may have used any of our builds. Put on one zero, their energies agreed within 0.13 meV per atom in nine of ten, but about one magnetic run in fifty ended in another state."}, "notes": ["A learned potential took the relaxation's first steps, and DFT finished it. No distortion of lower symmetry was looked for, except any that an order of spins or orbitals brings, so the crystal may be unstable against one.", "The values with spin–orbit coupling rest on a further run, with no atom moved. All the others leave it out. In our tests on six compounds, our DFT code and VASP differed by 0.01 eV per atom on average in the coupling's effect on the formation energy.", "The hull is built from a list of measured and predicted phases of these elements, in the same method. Most of those were relaxed by a learned potential and then loosely by DFT, which in a few left the potential's cell as it was.", "In our tests the cohesive energies of 22 transition metals missed by 0.4 eV per atom on average, and a compound carries its elements' errors in proportion.", "The states at the Fermi level are averaged over about 0.1 eV.", "The formation energy is relative to hcp Mg, fcc Pt and fcc Al."], "values": {"formation_energy_eV_per_atom": -0.973, "energy_above_hull_meV_per_atom": 54, "cohesive_energy_eV_per_atom": 5.14, "band_gap_eV": 0.0, "states_at_fermi_level_per_eV_per_atom": 0.37, "unenhanced_sommerfeld_coefficient_mJ_per_K2_per_mol_of_atoms": 0.87, "density_g_per_cm3": 12.37, "volume_Å3_per_atom": 14.82, "magnetic_order": "none", "formation_energy_with_spin_orbit_eV_per_atom": -0.934, "band_gap_with_spin_orbit_eV": 0.0, "states_at_fermi_level_with_spin_orbit_per_eV_per_atom": 0.39, "dimensions_of_bonding": 3, "is_polar": false, "nearest_neighbours_Å": {"Mg–Pt": 2.68, "Pt–Al": 2.68}, "neighbours": {"Mg": "8 Pt at 2.68 Å and 6 Al at 3.09 Å", "Pt": "4 Al at 2.68 Å, 4 Mg at 2.68 Å and 6 Pt at 3.09 Å", "Al": "8 Pt at 2.68 Å and 6 Mg at 3.09 Å"}, "lowest_mixture_of_other_formulas": [{"formula": "Mg2Pt3Al", "space_group": "Cmmm", "share_of_atoms": 0.75, "formation_energy_eV_per_atom": -0.996, "structure_is_from": "Alexandria"}, {"formula": "PtAl", "space_group": "P2_13", "share_of_atoms": 0.25, "formation_energy_eV_per_atom": -1.11, "structure_is_from": "the Materials Project"}], "energy_above_that_mixture_meV_per_atom": 51}, "structure": {"cell": {"a": 6.189}, "sites": [["Mg", "4a", 0, 0, 0], ["Pt", "8c", 0.25, 0.25, 0.25], ["Al", "4b", 0.5, 0.5, 0.5]], "relaxed_in": "r²SCAN", "before_relaxation": {"source": "a calculated one from the Alexandria database", "space_group": "Fm-3m", "cell": {"a": 6.238}, "sites": [["Mg", "4a", 0, 0, 0], ["Pt", "8c", 0.25, 0.25, 0.25], ["Al", "4b", 0.5, 0.5, 0.5]]}}, "notes_on_the_results": {"notes": ["The crystal lies 54 meV per atom above another structure of this formula, one from Alexandria in space group P4/mmm. That structure has a formation energy of −1.027 eV per atom and 15.0 Å³ per atom, and is listed with 4 atoms in its primitive cell. On its own mesh of k-points, that structure's gap is zero in r²SCAN.", "The relaxed crystal is itself among the listed phases, one built by analogy with a form of MgPt₂Ga.", "No lower state came from starting with parallel spins."]}, "run_times": {"relaxation_and_ground_state": ["The learned potential PET-MAD, first guess at the structure, which DFT may not use (4 atoms): 14 s on 4 vCPUs (AMD EPYC).", "Our DFT code, r²SCAN single point, 4 runs (4 atoms): from 4 s (8×8×8 k-mesh, light settings) to 7 s (8×8×8 k-mesh, spin-polarised, light settings) on 4 vCPUs (Intel Xeon), summing to 23 s.", "Our DFT code, r²SCAN relaxation, 2 runs (4 atoms): 7 s (9×9×9 k-mesh, 5 steps) and 15 s (15×15×15 k-mesh, 4 steps) on 4 vCPUs (Intel Xeon).", "Our DFT code, r²SCAN single point with band energies (4 atoms, 9×9×9 k-mesh, bands at 132 k-points): 7 s on 4 vCPUs (Intel Xeon).", "Our DFT code, r²SCAN single point with density of states (4 atoms, 13×13×13 k-mesh): 11 s on 4 vCPUs (Intel Xeon).", "Our DFT code, r²SCAN+SOC single point with density of states (4 atoms, 13×13×13 k-mesh): 8 s on 16 vCPUs (Intel Xeon).", "Together these used 7.3 vCPU-minutes."]}}